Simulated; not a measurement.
{"formula": "Y2ZnGa2", "space_group": "P4/mbm", "property": "relaxed structure and formation energy", "method": {"name": "r²SCAN", "program": "dft", "known_error": "On alloys and other crystals with few anions or none in our tests, it missed measured formation enthalpies by 0.05 eV per atom and volumes by 1.5% on average. Its competing phases and elements may have used any of our builds. Put on one zero, their energies agreed within 0.13 meV per atom in nine of ten, but about one magnetic run in fifty ended in another state."}, "notes": ["A learned potential took the relaxation's first steps, and DFT finished it. No distortion of lower symmetry was looked for, except any that an order of spins or orbitals brings, so the crystal may be unstable against one.", "The hull is built from a list of measured and predicted phases of these elements, in the same method. Most of those were relaxed by a learned potential and then loosely by DFT, which in a few left the potential's cell as it was.", "In our tests the cohesive energies of 22 transition metals missed by 0.4 eV per atom on average, and a compound carries its elements' errors in proportion.", "The states at the Fermi level are averaged over about 0.1 eV.", "The formation energy is relative to hcp Y (ferromagnetic in r²SCAN, unlike the real metal; the moments lower that metal by about 40 meV per Y atom), hcp Zn and α-Ga."], "structure": {"cell": {"a": 6.918, "c": 4.495}, "sites": [["Y", "4g", 0.1715, 0.6715, 0], ["Zn", "2b", 0, 0, 0.5], ["Ga", "4h", 0.367, 0.867, 0.5]], "relaxed_in": "r²SCAN", "before_relaxation": {"source": "a calculated one from the Alexandria database", "space_group": "P4/mbm", "cell": {"a": 6.921, "c": 4.556}, "sites": [["Y", "4g", 0.1714, 0.6714, 0], ["Zn", "2b", 0, 0, 0.5], ["Ga", "4h", 0.366, 0.866, 0.5]]}}, "values": {"formation_energy_eV_per_atom": -0.623, "energy_above_hull_meV_per_atom": 89, "cohesive_energy_eV_per_atom": 3.7, "band_gap_eV": 0.0, "states_at_fermi_level_per_eV_per_atom": 0.42, "unenhanced_sommerfeld_coefficient_mJ_per_K2_per_mol_of_atoms": 1.0, "density_g_per_cm3": 5.91, "volume_Å3_per_atom": 21.51, "magnetic_order": "none", "dimensions_of_bonding": 3, "is_polar": false, "nearest_neighbours_Å": {"Ga–Ga": 2.6, "Zn–Ga": 2.7, "Y–Ga": 2.95}, "neighbours": {"Y": "6 Ga (2 at 2.95 and 4 at 3.09 Å), 5 Y (1 at 3.36 and 4 at 3.63 Å) and 4 Zn at 3.41 Å", "Zn": "4 Ga at 2.70 Å and 8 Y at 3.41 Å [cuboctahedron]", "Ga": "1 Ga at 2.60 Å, 2 Zn at 2.70 Å and 6 Y (2 at 2.95 and 4 at 3.09 Å)"}, "lowest_mixture_of_other_formulas": [{"formula": "YZnGa", "space_group": "P6_3mc", "share_of_atoms": 0.6, "formation_energy_eV_per_atom": -0.677, "structure_is_by_analogy": true}, {"formula": "YGa", "space_group": "Cmcm", "share_of_atoms": 0.4, "formation_energy_eV_per_atom": -0.764, "structure_is_from": "the Materials Project"}], "energy_above_that_mixture_meV_per_atom": 89}, "notes_on_the_results": {"notes": ["Another structure of this formula, one from Alexandria in space group C2/m, lies 66 meV per atom below the crystal. That structure has a formation energy of −0.689 eV per atom and 21.3 Å³ per atom, and is listed with 10 atoms in its primitive cell. On its own mesh of k-points, that structure's gap is zero in r²SCAN.", "No lower state came from starting with parallel spins."]}, "run_times": {"relaxation_and_ground_state": ["The learned potential PET-MAD, first guess at the structure, which DFT may not use (10 atoms): 11 s on 4 vCPUs (AMD EPYC).", "r²SCAN single point, 5 runs (10 atoms): from 10 s (144 k-points, light settings) to 20 s (400 k-points) on 4 vCPUs (Intel Xeon), summing to 83 s.", "r²SCAN relaxation (10 atoms, 180 k-points, 5 steps): 8 s on 16 vCPUs (Intel Xeon).", "r²SCAN single point with band energies (10 atoms, 192 k-points, bands at 128 k-points): 7 s on 16 vCPUs (AMD EPYC).", "Together these used 10 vCPU-minutes."]}}